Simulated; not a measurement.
{"formula": "GeVO(PO4)", "space_group": "P-1", "property": "effective masses", "method": {"name": "r²SCAN+U without spin–orbit coupling or phonons, as the bare bands' conductivity masses, averaged over each edge's carriers at 300 K", "program": "The DFT code and BoltzTraP2 26.3.1"}, "notes": ["A carrier's mass is the harmonic mean over directions.", "The distance to the next band is the least at one k-point, among the states within 0.1 eV of the edge.", "The moments are held in their order, which a real crystal may have lost at 300 K. Another order, even of nearly the same energy, can halve or double a heavy mass.", "Values are capped at 50 mₑ. A heavier mass is only rough, and the interpolation's noise can make it far too light.", "These masses can depend strongly on the U, and with the same U two codes differed by a quarter in one of our tests. Real carriers in such a crystal may hop as small polarons, which are left out.", "The remaining notes are on the crystal's structure and ground state.", "In our tests on oxides, the gap in r²SCAN with a U missed measured ones by 0.5 eV on average, and was about as often too wide as too narrow.", "r²SCAN+U can choose the wrong magnetic order, or give one to a crystal that really has none."], "caution": "Some of these results are doubtful; see the notes after them.", "structure": {"cell": {"a": 5.238, "b": 6.529, "c": 6.826, "alpha": 112.48, "beta": 107.46, "gamma": 95.79}, "sites": [["Ge", "2i", 0.1555, 0.274, 0.0178], ["V", "2i", 0.3366, 0.8597, 0.7437], ["P", "2i", 0.3289, 0.3081, 0.6063], ["O", "2i", 0.0681, 0.2722, 0.4109], ["O", "2i", 0.274, 0.1689, 0.7372], ["O", "2i", 0.2782, 0.0208, 0.0372], ["O", "2i", 0.4369, 0.7585, 0.4727], ["O", "2i", 0.4216, 0.5654, 0.7828]], "relaxed_in": "r²SCAN+U (U = 1 eV on V)", "starting_structure": "a calculated one from the Open Quantum Materials Database"}, "values": {"electron_mass_mₑ": "over 50", "electron_masses_by_direction_mₑ": {"at 8° from a": "over 50", "at 19° from [101]": "over 50", "at 3° from the normal to the ac plane": "over 50"}, "electron_density_of_states_mass_mₑ": 20, "effective_density_of_conduction_states_at_300_K_per_cm3": 2.2e+21, "distance_to_the_next_conduction_band_of_its_spin_eV": 0.1, "hole_mass_mₑ": 8.6, "hole_masses_by_direction_mₑ": {"at 17° from the normal to the bc plane": 4.0, "at 7° from c": 14, "at 6° from the normal to the ac plane": 45}, "hole_density_of_states_mass_mₑ": 8.5, "effective_density_of_valence_states_at_300_K_per_cm3": 6.2e+20, "distance_to_the_next_valence_band_of_its_spin_eV": 0.15}, "ground_state": {"method": "r²SCAN+U", "program": "dft", "energy_above_hull_meV_per_atom": 45, "magnetic_order": "antiferromagnetic"}, "notes_on_the_results": {"notes": ["Electrons: 50 mₑ at 8° from a, 160 at 19° from [101] and 2100 at 3° from the normal to the ac plane, with a harmonic mean of 110. Their density-of-states mass, with all bands and valleys, is 19.7 mₑ. At the edge's own wavevector, the next band of its spin lies 0.10 eV higher. Among the states within 0.1 eV of the edge, that vertical distance is no smaller.", "The gap of these bands, 1.53 eV, is well under HSE06's, 2.96, but HSE06 can overstate the gaps of such compounds, so either may be the nearer.", "The magnetic cell is twice as large as the crystal's primitive cell. That folds the bands, so the next band can be the same one, brought from another wavevector."], "on_the_method": {"known_error": "We have no test on magnets or on bands as narrow as its electrons' and holes', whose masses depend strongly on the functional and the U, and whose real carriers often hop as small polarons."}}, "run_times": {"this_property": ["r²SCAN+U single point with band energies, 4 runs (32 atoms, 105 k-points, spin-polarised): from 49 s (bands at 71 k-points) to 2.9 min (bands at 320 k-points) on 16 vCPUs (AMD EPYC), summing to 7.5 min.", "BoltzTraP2, band interpolation and Boltzmann transport (32 atoms, 10 bands, 338 irreducible k-points): 4 s on 4 vCPUs (Intel Xeon).", "Together these used 2.0 vCPU-hours."]}}